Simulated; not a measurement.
{"formula": "Ni3Sn5Sb", "space_group": "P2/m", "property": "Mössbauer parameters", "of": {"nucleus": "121Sb"}, "method": {"name": "r²SCAN", "program": "dft", "known_error": "In our tests its isomer shifts missed 16 measured ones by 0.5 mm/s on average, and its quadrupole couplings missed 83 measured ones of various elements, three of them Sb's, by 10% in the median."}, "notes": ["The parameters are for atoms at rest. Velocities are for the γ ray of 37.13 keV. The coupling is eQVzz, for the ground level's tabulated quadrupole moment Q of −543 mb (Stone, IAEA, INDC(NDS)-0833, 2021).", "The isomer shift is against InSb, from the density at the nucleus by a straight line that is fitted to the measured shifts of 16 sites. In our tests that line put InSb itself at +0.47 mm/s, and not at zero. How well it ranks similar crystals hasn't been tested.", "Spin–orbit coupling is left out, which can move the gradients at and beside Sn and Sb. In our tests it moved some heavy elements' by next to nothing, and Bi's in Bi₂Se₃ by over half.", "Where the asymmetry is near 1, the signs and Vzz's axis say little.", "The remaining notes are on the crystal's structure and ground state.", "r²SCAN puts grey tin, the reference for Sn, about 0.1 eV per atom too far below white tin, the metal (against the real difference in Mehl et al., arXiv:2010.07168). So a metal's formation energy can be about 0.1 eV too high for each Sn atom, as our fit to measured intermetallics also finds, with a wide scatter. That changes its energy above the hull only where elemental Sn is a competing phase."], "values": {"sites": {"Sb": {"isomer_shift_mm_per_s": -0.73, "quadrupole_coupling_mm_per_s": -5.98, "Vzz_1e21_V_per_m2": 13.6, "asymmetry": 0.92, "Vzz_axis": "along b"}}}, "structure": {"cell": {"a": 6.385, "b": 3.405, "c": 17.2, "beta": 90.9}, "sites": [["Ni", "1a", 0, 0, 0], ["Ni", "1h", 0.5, 0.5, 0.5], ["Ni", "2m", 0.0036, 0, 0.6701], ["Ni", "2n", 0.4934, 0.5, 0.8314], ["Sn", "2m", 0.3491, 0, 0.5942], ["Sn", "2m", 0.3534, 0, 0.9298], ["Sn", "2m", 0.3588, 0, 0.2638], ["Sn", "2n", 0.1461, 0.5, 0.4281], ["Sn", "2n", 0.1487, 0.5, 0.0982], ["Sb", "2n", 0.1358, 0.5, 0.7671]], "relaxed_in": "r²SCAN", "starting_structure": "a calculated one from the Alexandria database"}, "ground_state": {"method": "r²SCAN", "program": "dft", "energy_above_hull_meV_per_atom": 77, "magnetic_order": "none"}, "notes_on_the_results": {"notes": ["By Löwdin's projections, Sb's valence shell holds 1.72 s and 3.34 p electrons, of which the p orbital along the axis of Vzz holds 1.04 electrons, and the two across it 1.15 each on average. These counts move charge from anions to cations, so they compare only between sites with like neighbours, and to about 0.03 electron. In our tests an imbalance of under 0.2 electron followed the gradient poorly. In a few test crystals an s electron was worth about −19 mm/s of shift, and a p electron +1."]}, "run_times": {"this_property": ["r²SCAN single point with electric field gradients, 2 runs (18 atoms): 40 s (240 k-points) and 75 s (528 k-points) on 16 vCPUs (Intel Xeon).", "r²SCAN single point (18 atoms, 224 k-points): 47 s on 16 vCPUs (Intel Xeon).", "Together these used 43 vCPU-minutes."]}}